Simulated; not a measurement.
{"formula": "Fr2KH3", "space_group": "Immm", "property": "electric field gradients and quadrupole couplings", "method": {"name": "r²SCAN+rVV10", "program": "dft", "known_error": "In our tests on 74 crystals, 83 quadrupole couplings of various elements lay typically 10% from the measured ones, and within 25% four times in five, though small ones can be far off."}, "notes": ["The gradients are for atoms at rest. Vzz is the tensor's principal value of largest size. A coupling is the size of eQVzz/h, for the isotope's tabulated quadrupole moment Q (Stone, IAEA, INDC(NDS)-0833, 2021). A site's number counts its element's sites in the structure's order.", "We haven't compared a gradient at Fr with measurement, so the known error doesn't cover it.", "Our tests had no ²H.", "The values leave out spin–orbit coupling.", "The remaining notes are on the crystal's structure and ground state.", "Nearly all the compounds of Fr from which the hull is built are copies of like elements' compounds, so a missing competing phase is likelier than usual.", "The gap in r²SCAN+rVV10 is typically 20 to 30% too narrow, by our tests."], "caution": "Some of these results are doubtful; see the notes after them.", "values": {"sites": {"Fr": {"Vzz_1e21_V_per_m2": 10.4, "asymmetry": 0.35}, "K": {"Vzz_1e21_V_per_m2": -1.75, "asymmetry": 0.87, "Vzz_axis": "along a", "isotope": "39K", "quadrupole_coupling_size_MHz": 2.55, "highest_NQR_line_MHz": 1.43}, "H1": {"Vzz_1e21_V_per_m2": -0.048, "asymmetry": 0.32, "isotope": "2H", "quadrupole_coupling_size_MHz": 0.0033, "highest_NQR_line_MHz": 0.0027}, "H2": {"Vzz_1e21_V_per_m2": 0.009, "asymmetry": 0.57, "isotope": "2H", "quadrupole_coupling_size_MHz": 0.0006, "highest_NQR_line_MHz": 0.0005}}}, "structure": {"cell": {"a": 4.271, "b": 6.215, "c": 13.226}, "sites": [["Fr", "4i", 0, 0, 0.3307], ["K", "2a", 0, 0, 0], ["H", "2d", 0.5, 0, 0.5], ["H", "4j", 0.5, 0, 0.1422]], "relaxed_in": "r²SCAN+rVV10", "starting_structure": "a guess, made by putting other elements into another crystal's structure, with its cell estimated from like compounds, by learned potentials and a fit to DFT's volumes"}, "ground_state": {"method": "r²SCAN+rVV10", "program": "dft", "energy_above_hull_meV_per_atom": 23, "magnetic_order": "none"}, "notes_on_the_results": {"notes": ["Where the asymmetry is near 1, Vzz's sign and axis say little."]}, "run_times": {"this_property": ["r²SCAN+rVV10 single point with electric field gradients (6 atoms, 240 k-points): 21 s on 4 vCPUs (Intel Xeon)."]}}